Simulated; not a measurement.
{"material": "amorphous Ta₅₆Ti₄₄ oxide", "nominal_atomic_percent": {"O": 69.51, "Ta": 17.07, "Ti": 13.41}, "how_its_cells_were_made": "The learned potential PET-MAD-S 1.6 cooled 6 melts of about 100 atoms (starting temperature 3600 to 4200 K) at 80 to 93 K/ps, with its pressure corrected to DFT's, to 45% of their starting temperature, and then to 300 K in a few ps. VASP, in r²SCAN+rVV10 without spin, then relaxed each glass's atoms and volume at 0 K. Springs kept the hot anions from pairing. So fast a quench leaves more disorder than a real glass has, and the composition may really crystallise or unmix.", "cell": "Number 6 of 6. One cell's values scatter about the glass's.", "atoms_in_the_cell": {"O": 68, "Ta": 16, "Ti": 14}, "structure": {"method": "A learned potential's quench, last relaxed in r²SCAN+rVV10 by our DFT code.", "cubic_cell_side_angstrom": 10.792, "positions_angstrom": {"O": [[4.76, 3.2, 2.5], [6.57, 2.74, 8.53], [8.93, 9.67, 1.78], [7.14, 4.94, 10.22], [1.64, 7.7, 5.33], [4.64, 9.14, 8.45], [1.97, 9.12, 8.7], [7.13, 2.85, 6.01], [5.13, 0.11, 2.32], [10.59, 2.93, 3.55], [1.54, 1.45, 9.41], [4.68, 10.5, 10.49], [6.62, 7.53, 9.13], [6.09, 5.01, 4.3], [4.1, 1.54, 8.9], [8.99, 1.79, 1.29], [1.86, 3.75, 0.55], [0.05, 5.53, 4.48], [4.38, 5.9, 8.98], [6.11, 8.22, 6.51], [4.46, 5.66, 1.27], [9.74, 3.54, 6.71], [2.7, 0.82, 3.92], [0.47, 0.6, 2.16], [1.56, 2.53, 5.41], [6.26, 8.6, 1.19], [8.56, 8.83, 7.36], [10.16, 8.49, 5.19], [8.88, 1.91, 9.27], [1.93, 6.44, 8.81], [10.06, 10.42, 10.38], [4.35, 3.85, 7.47], [8.77, 6.32, 8.46], [7.06, 6.2, 2.28], [3.2, 1.47, 0.96], [7.14, 10.31, 9.7], [3.95, 7.98, 10.62], [3.47, 7.19, 6.99], [2.24, 6.62, 3.25], [8.15, 10.39, 4.91], [9.21, 7.15, 3.17], [1.39, 4.87, 6.58], [4.72, 2.48, 5.28], [1.68, 9.97, 0.31], [3.85, 5.28, 5.53], [10.5, 4.98, 9.8], [8.08, 6.53, 5.74], [6.58, 1.52, 0.24], [4.06, 8.85, 4.97], [4.64, 3.52, 10.33], [3.33, 0.1, 6.57], [6.06, 0.37, 7.23], [2.32, 4.03, 8.93], [9.45, 4.75, 1.23], [6.46, 5.15, 7.31], [6.95, 8.51, 3.58], [5.61, 10.57, 4.83], [10.76, 0.26, 4.97], [4.64, 7.17, 3.33], [7.09, 1.63, 3.55], [7.08, 3.6, 1.86], [1.79, 6.55, 0.67], [8.81, 7.41, 0.37], [8.59, 1.0, 6.76], [10.74, 10.54, 7.62], [3.53, 9.0, 2.2], [0.58, 8.52, 2.46], [8.57, 4.34, 3.97]], "Ta": [[0.84, 1.33, 3.85], [8.84, 5.81, 10.23], [0.3, 7.35, 3.98], [0.84, 10.55, 9.24], [5.67, 4.54, 9.09], [5.26, 9.2, 3.37], [5.95, 1.89, 2.06], [9.52, 9.94, 6.19], [5.62, 4.07, 5.91], [2.92, 2.62, 10.24], [2.98, 5.27, 7.49], [9.01, 3.41, 2.33], [5.9, 8.89, 10.12], [3.32, 7.1, 1.57], [3.34, 7.04, 4.87], [4.95, 9.7, 6.63]], "Ti": [[3.19, 7.83, 8.84], [0.22, 4.01, 5.5], [7.05, 0.93, 5.32], [3.44, 10.47, 0.95], [10.79, 9.86, 1.4], [5.76, 1.13, 9.1], [8.03, 8.13, 1.97], [7.94, 6.01, 4.06], [1.4, 5.17, 10.24], [7.55, 7.3, 7.34], [5.76, 4.93, 2.39], [8.4, 2.57, 7.51], [8.44, 0.84, 10.59], [3.19, 1.53, 5.52]]}}, "density": {"method": "The volume that VASP's r²SCAN+rVV10 gave after the learned potential's quench.", "known_error": "It was 4% from the measured density (root mean square) in 45 oxide glasses and dense films.", "g_per_cm3": 6.15}, "thermal_conductivity": {"method": "Calculated by the harmonic theory of Allen and Feldman, in r²SCAN+rVV10 without spin, by our plane-wave PAW DFT code. That relaxed the cell's atoms again at its volume, to 0.003 eV/Å, and found its force constants by perturbation theory, at 500 eV and Γ. They were interpolated to 4×4×4 wavevectors, with the long-ranged forces of the Born charges. A mode's diffusivity sums its couplings to the others by the heat flux, and we gave that sum's delta function a Gaussian's standard deviation of 1.2 meV, which is four spacings of the lower half of the modes. The modes have Bose–Einstein statistics, and the structure is frozen at every temperature. Anharmonicity, the long free paths of sound waves, any electrons' heat and a film's interfaces are left out.", "known_error": "It usually reads low, and it failed its check on films. For about 55 bulk oxide glasses at room temperature, it gave a median 0.8 of the measured value, and 0.65 to 1.1 for eight in ten. About a quarter of those were measured as diffusivities, which we multiplied by our own heat capacities. For 19 oxide and nitride films the median was 0.8 too, but that range was 0.5 to 1.6, and it predicted the changes between one laboratory's films no better than assuming none. In–Zn and In–Ga–Zn oxides read 0.45 to 0.75, and no oxide of Hf or Zr could be checked. Other temperatures are nearly unchecked, and the cold values can be much lower still, as Si₃N₄'s was at 100 K.", "at_300_k_w_per_m_k": 0.796, "along_x_y_and_z_at_300_k_w_per_m_k": [0.772, 0.79, 0.826], "by_temperature_w_per_m_k": {"100 K": 0.385, "150 K": 0.536, "200 K": 0.649, "250 K": 0.733, "300 K": 0.796, "400 K": 0.878, "500 K": 0.926, "600 K": 0.955}}, "dielectric_response": {"method": "Perturbation theory in r²SCAN+rVV10 by our DFT code, on a shifted 2×2×2 mesh, with the ions' part from the harmonic modes at Γ. One soft mode can dominate that part in a cell.", "known_error": "These weren't themselves checked against measurements. In 356 oxide cells both constants were a median 2% above those of a method in VASP, whose static constant erred by about 25% against measured oxides. That one was 1.6 to 1.8 times too high for five of nine films with much La or Zr, and only 0.4 to 0.6 of the four highest measured constants, those of Nb₂O₅, SrTa₂O₆, LaLuO₃ and a bismuth borate.", "electronic_dielectric_constant": 4.78, "static_dielectric_constant": 21.2, "mean_born_charges_e": {"O": -2.56, "Ta": 6.27, "Ti": 5.26}}, "run_times": ["r²SCAN+rVV10 relaxation, perturbation theory with a field and Allen–Feldman sums in our DFT code (98 atoms): 544 s on 16 vCPUs (AMD EPYC)."]}